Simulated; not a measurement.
{"formula": "CrIrSbO6", "space_group": "P4_2nm", "property": "Mössbauer parameters", "of": {"nucleus": "121Sb"}, "method": {"name": "r²SCAN", "program": "dft", "known_error": "In our tests its isomer shifts missed 16 measured ones by 0.5 mm/s on average, and its quadrupole couplings missed 83 measured ones of various elements, three of them Sb's, by 10% in the median."}, "notes": ["The parameters are for atoms at rest. Velocities are for the γ ray of 37.13 keV. They are calculated without the U, on the structure and in the magnetic order that r²SCAN+U gave. The coupling is eQVzz, for the ground level's tabulated quadrupole moment Q of −543 mb (Stone, IAEA, INDC(NDS)-0833, 2021).", "The hyperfine field rests on the calculated magnetic order, leaves out its orbital and dipolar parts, and isn't given as a value. At Sb in Pd₂MnSb it was 15% too large (Phys. Rev. C 13, OSTI 7362589).", "The isomer shift is against InSb, from the density at the nucleus by a straight line that is fitted to the measured shifts of 16 sites. In our tests that line put InSb itself at +0.47 mm/s, and not at zero. How well it ranks similar crystals hasn't been tested.", "Spin–orbit coupling is left out, which can move the gradients at and beside Ir and Sb. In our tests it moved some heavy elements' by next to nothing, and Bi's in Bi₂Se₃ by over half.", "The gradients are those of the magnetic state, whose order, uneven filling of the orbitals or slight distortion can give a site a gradient or an asymmetry that the structure's symmetry forbids.", "The remaining notes are on the crystal's structure and ground state.", "The magnetic orders were compared without spin–orbit coupling, which is strong on Ir, and can change which is lowest.", "r²SCAN+U can choose the wrong magnetic order, or give one to a crystal that really has none."], "caution": "The crystal's structure or ground state is in some doubt; see the notes after the results.", "values": {"sites": {"Sb": {"isomer_shift_mm_per_s": 6.87, "quadrupole_coupling_mm_per_s": -2.94, "Vzz_1e21_V_per_m2": 6.72, "asymmetry": 0.2, "Vzz_axis": "at right angles to c", "contact_hyperfine_field_T": null}}}, "structure": {"cell": {"a": 4.565, "c": 9.314}, "sites": [["Cr", "2a", 0, 0, 0], ["Ir", "2a", 0, 0, 0.3341], ["Sb", "2a", 0, 0, 0.6671], ["O", "4c", 0.1926, 0.1926, 0.1642], ["O", "4c", 0.1951, 0.1951, 0.5014], ["O", "4c", 0.1948, 0.1948, 0.8353]], "relaxed_in": "r²SCAN+U (U = 1 eV on Cr)", "starting_structure": "a calculated one from the Alexandria database"}, "ground_state": {"method": "r²SCAN+U", "program": "dft", "energy_above_hull_meV_per_atom": 35, "magnetic_order": "ferrimagnetic"}, "notes_on_the_results": {"notes": ["At Sb the calculation gives a contact hyperfine field of +27.2 T, counted as positive along the crystal's net spin moment.", "By Löwdin's projections, Sb's valence shell holds 1.05 s and 1.74 p electrons, of which the p orbital along the axis of Vzz holds 0.57 electrons, and the two across it 0.58 each on average. These counts move charge from anions to cations, so they compare only between sites with like neighbours, and to about 0.03 electron. In our tests an imbalance of under 0.2 electron followed the gradient poorly. In a few test crystals an s electron was worth about −19 mm/s of shift, and a p electron +1.", "The remaining notes are on the crystal's structure and ground state.", "The electrons with a U may settle in several states, and this is the lowest that a search found in this cell.", "The crystal has moments on Ir, which has no U, and in our tests on such compounds the gap in r²SCAN+U was typically a third of HSE06's."]}, "run_times": {"this_property": ["r²SCAN single point, 3 runs (18 atoms, spin-polarised): from 24 s (75 k-points) to 2.5 min (192 k-points) on 4 vCPUs (Intel Xeon), summing to 4.4 min.", "r²SCAN single point with electric field gradients (18 atoms, 192 k-points, spin-polarised): 2.3 min on 4 vCPUs (Intel Xeon).", "Together these used 27 vCPU-minutes."]}}